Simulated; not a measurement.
{"material": "amorphous SiO₂/largely crystalline HfO₂ with an oxide layer of 50% Ga and 50% Ta", "family": "dipole layers between amorphous silica and largely crystalline hafnia", "design": {"dopant": "Ta", "codopant": "Ga", "share": 50}, "added_cations_1e14_per_cm2": {"Ga": 3.63, "Ta": 3.63}, "method": "Learned potentials made this structure. NEP89 quenched the two films, and PET-MAD relaxed them, and then, with every mass set to 25 u, melted the middle of the stack at 5000 K, held it at 3200 K for 4.5 ps, cooled it to 1400 K in 9 ps and then to 100 K, and relaxed it. r²SCAN at 500 eV (PAW, Γ point, dipole correction) then relaxed it for up to 12 steps, towards 0.12 eV/Å. Atoms tagged 0 stayed where the potentials put them, and those tagged 2 moved as one body. The undoped stacks' and crystalline oxides' values were calculated beforehand in the DFT code, with the same PAW files. A threshold shift is the vacuum step of a blank, which is the same stack with a layer of HfO₂, less this stack's.", "check_against_measurements": "This method missed its check: for six elements, differences between mean shifts were 0.32 V off, where 0.25 was allowed and predicting no change gives 0.44. That supports a large change's direction, and not its size. The other quantities are unchecked. No measured shift was compared for Ga.", "limits": "There is no silicon channel, gate metal or fixed charge, and the layer was put at the interface by hand. The potentials have no explicit long-range electrostatics. PET-MAD's energies favour large dipoles more than r²SCAN's do, so it probably exaggerates differences between layers. The slab's free faces can set its gap. The melt's height is fixed by an assumed volume for each oxide, which the added thickness mostly repeats.", "note": "This is one small glass. Its step scatters from glass to glass by 0.6 to 1.2 V, depending on the layer, so only the mean of many is a prediction. A state's shares are as the DFT code divides it among the atoms, and another division would give other shares.", "zero_of_the_shifts": "The blank only adds HfO₂ to HfO₂, which should shift nothing, yet its vacuum step lies 0.26 ± 0.05 V from that of the stack with no layer, for an unknown cause. So the zero of these shifts is unsure by about that much, and those from the blank were mostly more negative than the measured ones.", "threshold_shift_of_all_cells_V": {"mean": 0.022, "standard_error": 0.058, "cells": 127, "mean_from_the_stack_with_no_layer": 0.29}, "r2SCAN": {"vacuum_step_hafnia_less_silica_eV": -1.053, "slab_gap_eV": 3.772, "highest_filled_state_shares": {"Si": 0.0, "O": 0.95, "Hf": 0.04, "Ta": 0.01, "Ga": 0.01}, "lowest_empty_state_shares": {"Si": 0.0, "O": 0.36, "Hf": 0.09, "Ta": 0.52, "Ga": 0.02}, "threshold_shift_V": -0.491, "largest_force_left_eV_per_angstrom": 0.053, "dopants": {"Ga": {"effective_coordination_number": 4.22, "oxygen_bond_angstrom": 1.872, "share_of_its_oxygens_on_Si": 0.12, "share_of_its_oxygens_on_Hf": 0.75}, "Ta": {"effective_coordination_number": 4.97, "oxygen_bond_angstrom": 1.939, "share_of_its_oxygens_on_Si": 0.05, "share_of_its_oxygens_on_Hf": 0.75}}, "Si_O_Si_bridges": 46, "oxygens_on_one_Si": 4, "O_O_bonds": 0}, "structure_from_the_learned_potentials": {"cell_angstrom": [10.5, 10.5, 29.0], "elements": "Si O Si Si Si O O O O Si O O Si O O O O O Si O O Si O O Si Si O Si O Si O O O O Si O O Si O Si O O O Si Si O Si Si Si O Si O O O Si O O O O O O O O Si O O O O O Si O O Hf O Hf O O O O O O Hf O O O Hf Hf O Hf O O Hf Hf Hf O O Hf O Hf O O Hf Hf Hf O Hf O O O Hf O O Hf Hf Hf O O O O O O Hf O O Hf O O O O O O O O O O Hf O O Hf Hf O O O O O O O Ta O O O Ga O Ta O O O Ta O Ta Ga Ga O O O O Ga O", "tags": "000010011100010000011100110110011101101110000110110000111001101111001000221212122212212122222111211121122122221122122121122111222221111112111111111111111111111111111111", "positions_angstrom": [[8.664, 9.329, 6.18], [10.185, 8.838, 6.119], [7.684, 6.596, 6.033], [7.259, 2.282, 8.459], [7.76, 8.912, 11.607], [2.057, 10.131, 6.101], [5.978, 1.662, 7.665], [2.332, 5.912, 11.116], [4.42, 7.32, 11.823], [2.762, 2.368, 9.043], [9.453, 3.037, 5.186], [3.985, 9.291, 7.576], [4.941, 5.082, 6.206], [10.048, 10.116, 9.606], [10.035, 4.465, 7.435], [1.264, 8.725, 8.165], [8.048, 9.364, 7.7], [1.68, 3.224, 8.233], [7.469, 8.053, 8.5], [6.27, 9.072, 12.26], [3.558, 7.302, 9.329], [1.954, 9.794, 12.286], [6.226, 5.941, 5.69], [8.746, 0.332, 5.57], [5.209, 4.32, 9.115], [3.789, 6.4, 10.661], [8.416, 2.32, 7.344], [9.132, 0.704, 10.412], [4.168, 3.104, 9.211], [5.539, 1.998, 6.12], [4.389, 0.881, 5.849], [0.007, 5.796, 12.291], [0.263, 7.521, 10.257], [7.91, 1.382, 9.617], [3.386, 0.126, 6.891], [2.157, 2.184, 10.536], [0.365, 4.92, 9.836], [2.026, 5.938, 6.054], [8.39, 10.404, 11.591], [4.737, 8.901, 11.758], [6.718, 3.694, 9.082], [6.88, 1.986, 5.197], [7.811, 8.13, 5.432], [4.512, 8.522, 8.878], [0.859, 4.606, 8.35], [10.084, 1.861, 11.033], [1.038, 2.112, 11.688], [1.22, 8.806, 6.543], [0.72, 6.091, 10.899], [4.896, 5.248, 10.4], [9.922, 4.499, 5.806], [8.8, 5.603, 5.411], [1.813, 5.718, 7.655], [5.887, 7.891, 8.359], [9.889, 8.586, 13.704], [1.027, 3.226, 12.892], [3.542, 9.616, 12.629], [4.932, 5.23, 7.81], [3.539, 5.602, 5.588], [1.831, 9.528, 10.687], [1.503, 0.828, 12.617], [0.9, 5.006, 5.29], [4.724, 9.44, 10.211], [0.707, 8.961, 9.652], [7.765, 8.222, 10.111], [8.757, 8.133, 12.617], [4.967, 3.49, 5.896], [1.839, 7.519, 5.801], [8.33, 0.313, 17.833], [8.409, 1.913, 5.773], [7.998, 6.759, 7.648], [3.024, 1.074, 8.134], [6.29, 5.227, 22.288], [7.402, 3.477, 21.997], [4.291, 9.826, 19.588], [10.123, 10.475, 21.8], [2.514, 3.736, 19.106], [7.733, 1.728, 23.811], [9.641, 4.993, 15.476], [4.924, 1.724, 23.763], [10.122, 3.47, 21.796], [3.626, 10.474, 23.386], [2.406, 5.852, 17.326], [2.154, 10.474, 21.994], [7.404, 10.479, 21.998], [9.615, 6.883, 19.788], [1.038, 1.724, 22.277], [6.091, 5.029, 20.212], [1.04, 8.724, 22.279], [2.482, 8.725, 23.809], [2.481, 1.727, 23.803], [8.878, 3.474, 23.384], [1.04, 5.223, 22.278], [0.236, 3.627, 19.691], [1.561, 3.837, 15.322], [0.844, 8.374, 20.021], [6.291, 8.728, 22.286], [3.864, 0.141, 16.099], [7.467, 9.048, 18.506], [4.771, 7.866, 15.289], [4.874, 10.477, 21.803], [5.533, 6.82, 19.544], [4.726, 1.977, 15.576], [8.877, 10.477, 23.386], [7.735, 5.226, 23.814], [0.613, 5.202, 14.085], [10.176, 1.725, 23.756], [4.924, 5.226, 23.762], [2.152, 6.974, 21.996], [6.288, 1.728, 22.287], [6.214, 2.038, 20.192], [6.408, 0.296, 15.503], [3.627, 6.974, 23.388], [3.624, 3.474, 23.386], [4.302, 3.028, 19.69], [10.121, 6.973, 21.796], [4.924, 8.724, 23.759], [5.189, 6.23, 17.753], [2.481, 5.224, 23.808], [3.701, 7.758, 19.518], [0.888, 1.72, 20.232], [8.88, 6.975, 23.387], [7.734, 8.731, 23.813], [1.391, 0.875, 15.462], [1.924, 7.662, 18.45], [0.824, 5.52, 20.152], [4.873, 6.975, 21.803], [10.176, 5.223, 23.753], [4.873, 3.475, 21.804], [2.153, 3.476, 21.991], [10.176, 8.72, 23.755], [3.717, 2.21, 14.01], [5.482, 3.541, 18.164], [6.105, 8.762, 20.163], [3.751, 1.204, 19.296], [9.915, 0.432, 19.567], [0.27, 3.545, 17.67], [7.402, 6.978, 22.003], [8.926, 6.809, 16.351], [7.425, 3.529, 19.411], [8.056, 8.685, 16.52], [8.935, 9.097, 19.81], [3.124, 2.399, 16.894], [7.642, 7.054, 18.742], [9.316, 9.886, 14.52], [9.005, 2.246, 19.526], [2.206, 6.353, 14.279], [8.288, 0.213, 15.906], [7.164, 6.063, 15.856], [0.864, 8.876, 13.062], [10.302, 7.009, 17.88], [2.084, 4.024, 17.218], [6.223, 3.226, 15.511], [3.312, 6.71, 15.727], [8.936, 4.897, 19.817], [0.513, 0.438, 17.925], [10.038, 7.334, 14.735], [2.216, 0.653, 17.114], [4.323, 4.993, 15.683], [6.004, 4.799, 16.599], [5.175, 9.388, 16.108], [1.922, 2.274, 14.349], [5.516, 9.525, 17.935], [2.302, 8.132, 16.5], [7.844, 4.06, 17.486], [2.671, 9.655, 18.368], [9.32, 3.505, 16.527], [8.971, 1.915, 15.698]]}, "structure_after_r2SCAN": {"cell_angstrom": [10.5, 10.5, 29.0], "elements": "Si O Si Si Si O O O O Si O O Si O O O O O Si O O Si O O Si Si O Si O Si O O O O Si O O Si O Si O O O Si Si O Si Si Si O Si O O O Si O O O O O O O O Si O O O O O Si O O Hf O Hf O O O O O O Hf O O O Hf Hf O Hf O O Hf Hf Hf O O Hf O Hf O O Hf Hf Hf O Hf O O O Hf O O Hf Hf Hf O O O O O O Hf O O Hf O O O O O O O O O O Hf O O Hf Hf O O O O O O O Ta O O O Ga O Ta O O O Ta O Ta Ga Ga O O O O Ga O", "tags": "000010011100010000011100110110011101101110000110110000111001101111001000221212122212212122222111211121122122221122122121122111222221111112111111111111111111111111111111", "positions_angstrom": [[8.664, 9.329, 6.18], [10.185, 8.838, 6.119], [7.684, 6.596, 6.033], [7.259, 2.282, 8.459], [7.845, 8.838, 11.606], [2.057, 10.131, 6.101], [5.978, 1.662, 7.665], [2.376, 5.838, 11.071], [4.438, 7.306, 11.815], [2.767, 2.365, 9.039], [9.453, 3.037, 5.186], [3.985, 9.291, 7.576], [4.941, 5.082, 6.206], [10.068, 10.091, 9.616], [10.035, 4.465, 7.435], [1.264, 8.725, 8.165], [8.048, 9.364, 7.7], [1.68, 3.224, 8.233], [7.469, 8.053, 8.5], [6.354, 8.98, 12.266], [3.56, 7.307, 9.337], [2.053, 9.727, 12.24], [6.226, 5.941, 5.69], [8.746, 0.332, 5.57], [5.219, 4.318, 9.112], [3.82, 6.385, 10.653], [8.416, 2.32, 7.344], [9.141, 0.678, 10.414], [4.165, 3.114, 9.213], [5.539, 1.998, 6.12], [4.389, 0.881, 5.849], [0.095, 5.733, 12.292], [0.334, 7.516, 10.284], [7.927, 1.377, 9.614], [3.386, 0.126, 6.891], [2.179, 2.108, 10.519], [0.352, 4.929, 9.822], [2.026, 5.938, 6.054], [8.411, 10.354, 11.583], [4.823, 8.869, 11.751], [6.725, 3.693, 9.07], [6.88, 1.986, 5.197], [7.811, 8.13, 5.432], [4.512, 8.522, 8.878], [0.859, 4.606, 8.35], [10.108, 1.815, 11.054], [1.078, 2.027, 11.683], [1.22, 8.806, 6.543], [0.766, 6.067, 10.895], [4.945, 5.257, 10.389], [9.922, 4.499, 5.806], [8.8, 5.603, 5.411], [1.813, 5.718, 7.655], [5.887, 7.891, 8.359], [10.077, 8.386, 13.626], [1.161, 3.146, 12.86], [3.638, 9.612, 12.601], [4.932, 5.23, 7.81], [3.539, 5.602, 5.588], [1.91, 9.546, 10.63], [1.537, 0.736, 12.616], [0.9, 5.006, 5.29], [4.795, 9.424, 10.208], [0.743, 8.956, 9.661], [7.81, 8.179, 10.097], [8.881, 8.04, 12.56], [4.967, 3.49, 5.896], [1.839, 7.519, 5.801], [8.666, 0.054, 17.733], [8.409, 1.913, 5.773], [7.998, 6.759, 7.648], [3.024, 1.074, 8.134], [6.67, 4.928, 22.138], [7.782, 3.178, 21.847], [4.656, 9.528, 19.426], [10.503, 10.175, 21.65], [2.887, 3.429, 18.955], [8.112, 1.428, 23.661], [9.978, 4.789, 15.42], [5.304, 1.425, 23.613], [10.502, 3.17, 21.646], [4.006, 10.175, 23.236], [2.82, 5.595, 17.192], [2.534, 10.174, 21.844], [7.783, 10.18, 21.848], [9.999, 6.603, 19.644], [1.418, 1.425, 22.127], [6.483, 4.745, 20.066], [1.42, 8.425, 22.129], [2.862, 8.426, 23.659], [2.861, 1.428, 23.652], [9.258, 3.175, 23.234], [1.42, 4.924, 22.128], [0.62, 3.332, 19.552], [1.898, 3.681, 15.214], [1.232, 8.074, 19.894], [6.671, 8.429, 22.136], [4.175, -0.131, 15.978], [7.835, 8.786, 18.372], [5.09, 7.639, 15.106], [5.254, 10.178, 21.653], [5.906, 6.525, 19.394], [5.026, 1.679, 15.333], [9.257, 10.177, 23.236], [8.114, 4.926, 23.664], [0.868, 5.037, 13.991], [10.556, 1.426, 23.606], [5.304, 4.926, 23.612], [2.532, 6.675, 21.846], [6.668, 1.428, 22.137], [6.562, 1.726, 20.03], [6.705, 0.053, 15.353], [4.006, 6.674, 23.238], [4.004, 3.175, 23.236], [4.684, 2.722, 19.508], [10.501, 6.674, 21.646], [5.304, 8.425, 23.609], [5.567, 5.934, 17.619], [2.861, 4.925, 23.658], [4.092, 7.473, 19.367], [1.275, 1.423, 20.087], [9.26, 6.675, 23.237], [8.114, 8.431, 23.663], [1.735, 0.75, 15.478], [2.286, 7.37, 18.299], [1.213, 5.225, 20.003], [5.253, 6.675, 21.653], [10.556, 4.923, 23.602], [5.253, 3.175, 21.654], [2.533, 3.177, 21.841], [10.556, 8.42, 23.605], [3.945, 1.97, 13.819], [5.857, 3.284, 18.036], [6.491, 8.465, 20.007], [4.093, 0.905, 18.961], [10.292, 0.132, 19.435], [0.651, 3.252, 17.536], [7.782, 6.679, 21.853], [9.188, 6.554, 16.311], [7.811, 3.244, 19.261], [8.372, 8.463, 16.378], [9.314, 8.782, 19.665], [3.556, 2.205, 16.71], [8.059, 6.775, 18.489], [9.609, 9.734, 14.411], [9.39, 1.962, 19.375], [2.486, 6.164, 14.117], [8.579, 0.003, 15.798], [7.479, 5.782, 15.684], [1.034, 8.694, 12.949], [10.704, 6.728, 17.751], [2.464, 3.78, 17.074], [6.514, 2.937, 15.356], [3.635, 6.478, 15.539], [9.311, 4.613, 19.668], [0.903, 0.102, 17.833], [10.249, 7.152, 14.661], [2.635, 0.447, 17.097], [4.678, 4.796, 15.485], [6.327, 4.52, 16.426], [5.512, 9.13, 15.966], [2.178, 2.094, 14.282], [5.868, 9.232, 17.786], [2.632, 7.867, 16.352], [8.196, 3.823, 17.347], [3.041, 9.351, 18.246], [9.69, 3.268, 16.419], [9.244, 1.708, 15.604]]}, "run_times": ["melt and quench of 2 cells with the learned potential PET-MAD, 64 runs (168 atoms): 1,980 to 5,431 s each on 4 vCPUs (AMD EPYC, Intel Xeon).", "r²SCAN relaxation, 128 runs (168 atoms): 87 to 1,129 s each on 16 vCPUs (AMD EPYC, Intel Xeon).", "HSE06 single point, 4 runs (168 atoms): 411 to 964 s each on 16 vCPUs (AMD EPYC, Intel Xeon)."]}